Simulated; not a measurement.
{"formula": "Y2WIr3", "space_group": "P6_3/mmc", "property": "Mössbauer parameters", "of": {"nucleus": "193Ir"}, "method": {"name": "r²SCAN", "program": "dft", "known_error": "These runs use's own PAW data, which differ from the ground state's."}, "notes": ["Spin–orbit coupling is left out, which can move the gradients at and beside W and Ir. In our tests it moved some heavy elements' by next to nothing, and Bi's in Bi₂Se₃ by over half."], "values": {"sites": {"Ir": {"isomer_shift_mm_per_s": 1.27, "quadrupole_splitting_mm_per_s": -2.29, "Vzz_1e21_V_per_m2": -14.0, "asymmetry": 0.6, "Vzz_axis": "at right angles to c"}}}, "structure": {"cell": {"a": 5.54, "c": 8.252}, "sites": [["Y", "4f", "1/3", "2/3", 0.0635], ["W", "2a", 0, 0, 0], ["Ir", "6h", 0.8295, 0.659, 0.25]], "relaxed_in": "r²SCAN", "starting_structure": "a guess, made by putting other elements into another crystal's structure, and relaxing or resizing it with learned potentials"}, "ground_state": {"method": "r²SCAN", "program": "dft", "energy_above_hull_meV_per_atom": 0, "magnetic_order": "none"}, "notes_on_the_results": {"notes": ["The parameters are for atoms at rest. Velocities are for the γ ray of 73 keV. The splitting has the sign of eQVzz, for the ground level's tabulated quadrupole moment Q of +751 mb (Stone, IAEA, INDC(NDS)-0833, 2021).", "At Ir, a coarser mesh of k-points changes the quadrupole splitting by 0.13 mm/s.", "By Löwdin's projections in the DFT code, Ir's d orbitals hold 7.95 electrons, and dxy + dx²−y² − (dxz + dyz)/2 − dz² is +0.14, with z along the axis of Vzz. These counts move charge from anions to cations, so they compare only between sites with like neighbours, and to about 0.03 electron. A positive imbalance makes Vzz more positive, but uneven p orbitals, which aren't counted, often outweigh it.", "The isomer shift is against Ir metal, from the density at the nucleus by a straight line that is fitted to the measured shifts of 7 sites. So few sites make the known error itself unsure, and five of them are complex ions, which we calculated in salts of our own choice."]}, "run_times": {"this_property": ["r²SCAN single point with electric field gradients (12 atoms, 1,152 k-points): 87 s on 4 vCPUs (Intel Xeon).", "r²SCAN single point with electric field gradients on a coarser k-mesh as a check (12 atoms, 486 k-points): 24 s on 4 vCPUs (Intel Xeon).", "r²SCAN single point (12 atoms, 486 k-points): 36 s on 4 vCPUs (Intel Xeon).", "Together these used 9.8 vCPU-minutes."]}}